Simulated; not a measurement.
{"formula": "In2AlP3", "space_group": "I-4m2", "property": "orbital make-up of the electronic states", "method": {"name": "r²SCAN, with Löwdin's projections of the states", "program": "our DFT code", "known_error": "In our tests on 61 crystals, our DFT code and VASP agreed within 0.05 eV on a centre and 1 point on a share nine times in ten, but another choice of orbitals often changes a share by 10 to 60% of itself, and typically moves a centre by 0.1 eV, or by 0.3 for an early metal's d and 0.7 for a metal's p."}, "notes": ["Our DFT code projects the states on free atoms' orbitals, made orthogonal by Löwdin's method, and our own script averages over energy, so counts and shares are approximate.", "A shell's centre is the mean energy of the middle 80% of its filled states, over all its element's atoms, and its marks are the means around their 10% and 90% points. Its count includes its share of the bonds, so a formally empty shell has one too.", "Energies are from the valence-band top, and states are counted down to −17 eV. A shell may have gaps between its marks, so its centre is a mean and needn't be a level. Weight in a distant band can pull a mark far out, and the centre too.", "The shares of the highest filled and the lowest empty state are means over any states that are degenerate with them. Those within 0.3 eV can differ, since a flatter band nearby can outweigh that state.", "These states are calculated without spin–orbit coupling, which would split In 5p.", "The remaining notes are on the crystal's structure and ground state.", "The gap in r²SCAN is typically 20 to 30% too narrow, by our tests."], "caution": "Some of these results are doubtful; see the notes after them.", "structure": {"cell": {"a": 4.067, "c": 17.308}, "sites": [["In", "4e", 0, 0, 0.3377], ["Al", "2a", 0, 0, 0], ["P", "2c", 0, 0.5, 0.25], ["P", "4f", 0, 0.5, 0.5737]], "relaxed_in": "r²SCAN", "starting_structure": "a calculated one, made by putting other elements into a structure from the Materials Project or the Crystallography Open Database and relaxing it with the learned potential PET-OMat"}, "values": {"filled_shells": {"In 5s": {"electrons_per_atom": 1.0, "centre_eV": -5.96, "lower_mark_eV": -10.8, "upper_mark_eV": -3.0}, "In 5p": {"electrons_per_atom": 1.7, "centre_eV": null, "lower_mark_eV": null, "upper_mark_eV": -1.1}, "Al 3p": {"electrons_per_atom": 1.7, "centre_eV": null, "lower_mark_eV": null, "upper_mark_eV": -1.6}, "P 3p": {"electrons_per_atom": 3.9, "centre_eV": -2.58, "lower_mark_eV": -5.4, "upper_mark_eV": -0.8}}, "shares_within_0.3_eV_of_the_valence_band_top_percent": {"P 3p": 86, "In 5p": 9, "Al 3p": 1, "the rest": 3}, "shares_within_0.3_eV_of_the_conduction_band_bottom_percent": {"In 5p": 30, "Al 3p": 19, "In 5s": 11, "P 3p": 4, "the rest": 36}, "shares_of_the_highest_filled_state_percent": {"P 3p": 90, "In 5p": 6, "Al 3p": 1, "the rest": 3}, "shares_of_the_lowest_empty_state_percent": {"In 5s": 45, "P 3p": 4, "the rest": 51}}, "ground_state": {"method": "r²SCAN", "program": "our DFT code", "energy_above_hull_meV_per_atom": 15, "magnetic_order": "none"}, "notes_on_the_results": {"notes": ["Part of In 5p lies far down, among the s bands, which pull its lower mark down to −10.4 eV, and can pull its centre too, which comes out at −4.18 eV, so neither is given as a value.", "Part of Al 3p lies far down, among the s bands, which pull its lower mark down to −10.5 eV, and can pull its centre too, which comes out at −4.73 eV, so neither is given as a value.", "The rest of the states lies in shells that aren't named, such as most elements' outer s, or in no orbital, as between the atoms. At the lowest empty state it is so large that the named shells are a poor description."]}, "run_times": {"this_property": ["Our DFT code, r²SCAN single point with density of states (6 atoms, 7×7×7 k-mesh, 14×14×14 k-mesh for the density of states): 12 s on 16 vCPUs (AMD EPYC)."]}}